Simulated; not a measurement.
{"formula": "SrCa2LaPt", "space_group": "P4/mmm", "property": "vacancy", "of": {"defect": "La vacancy", "ends_as": "Sr on La's site beside a vacancy of Sr", "charge": 0}, "method": {"name": "r²SCAN supercell, relaxed in a fixed cell", "program": "dft", "known_error": "In 25 pure metals the vacancy's energy was 0.3 eV from the measured one on average and up to 1.1 eV off; no alloy or metallic compound was checked, and of magnetic compounds only two oxides, whose O vacancies were 0.3 and 0.9 eV too high."}, "notes": ["It is in a supercell of 60 atoms that repeats every 11.7 Å.", "In the compound the chemical potential of La is at most its element's, and wherever it is lower, the vacancy costs less by as much.", "The values leave out spin–orbit coupling."], "values": {"formation_energy_with_its_atom_put_in_its_element_eV": 1.22, "the_same_with_no_atom_moved_eV": 2.37, "element_as": "double hcp La (space group P6_3/mmc)", "change_of_net_moment_muB": 0.2}, "structure": {"cell": {"a": 5.842, "c": 5.613}, "sites": [["Sr", "1a", 0, 0, 0], ["Ca", "2e", 0, 0.5, 0.5], ["La", "1c", 0.5, 0.5, 0], ["Pt", "1d", 0.5, 0.5, 0.5]], "relaxed_in": "r²SCAN", "starting_structure": "a calculated one from the Alexandria database"}, "ground_state": {"method": "r²SCAN", "program": "dft", "energy_above_hull_meV_per_atom": 32, "magnetic_order": null}, "notes_on_the_results": {"notes": ["Relaxing moves the nearest atoms: 2 Pt by 0.11 Å outwards. One Sr atom moves into the empty site and leaves its own, so the defect is an antisite beside a vacancy of Sr. The distances that shorten by 0.4 Å or more, to under 3.6 Å, are 2 Pt–Sr from 4.99 to 2.92 Å.", "A learned potential (PET-OMat) gave DFT its first guess, and found no other low minimum by pushing the atoms around this vacancy. The potential also relaxed nearby atoms of other elements into the empty site. Only its lowest result was a further starting structure for DFT, with one Sr moved in from 4.1 Å away. That led to the lowest form. A form with the site still empty could persist behind a barrier, which wasn't calculated. Such a search can miss a still lower form. Also relaxed: the same site from its first guess, 1.06 eV higher (its largest move is Sr's 0.34 Å)."]}, "run_times": {"this_property": ["The learned potential PET-OMat, relaxations of a supercell with a vacancy (59 atoms, 1 defect position): 32 s on 16 vCPUs (AMD EPYC).", "r²SCAN relaxation in a fixed cell, 2 runs (59 atoms, 8 k-points): 26 s (4 steps) and 32 s (6 steps) on 16 vCPUs (AMD EPYC).", "r²SCAN single point, 6 runs (59 atoms): from 15 s (8 k-points) to 1.9 min (8 k-points, spin-polarised) on 16 vCPUs, summing to 5.8 min.", "r²SCAN single point, 2 runs (5 atoms): 6 s (96 k-points) and 13 s (768 k-points) on 4 vCPUs (AMD EPYC).", "r²SCAN relaxation in a fixed cell, 2 runs (8 k-points, 4 steps): 5.8 min (60 atoms) and 8.1 min (59 atoms) on 4 vCPUs (Intel Xeon).", "r²SCAN relaxation in a fixed cell (59 atoms, 8 k-points, spin-polarised, 2 steps): 11 min on 16 vCPUs (Intel Xeon).", "r²SCAN single point, 4 runs (59 atoms, 8 k-points, spin-polarised): 6.3 to 32 min each on 16 vCPUs (Intel Xeon), summing to 62 min.", "r²SCAN single point, 2 runs (59 atoms, 64 k-points, spin-polarised): 19 to 26 min each on 32 vCPUs (Intel Xeon).", "Together these used 46 vCPU-hours.", "Its runs, timed or not, include those on the perfect crystal, but not any shared ones behind its element's energy.", "Besides those, the learned potential PET-OMat, relaxations with an atom of another element moved into the empty site: 5 min on 16 vCPUs (Intel Xeon), for 64 vacancies at once."]}}